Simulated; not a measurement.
{"series": "Exchange of OEt in M(OEt)3 with HF, in the gas", "what_changes": "the central atom, M", "about": "These values are gathered from the members' own records, and the series may have further members that aren't given here. A pair of members is compared in the methods that have both. The methods disagree on it if two put it in opposite orders, each by more than any stated margin, and it's otherwise too close to tell if one is within that margin. Signs are counted likewise. A percentage is null where the mean size is within the margin. Agreement between methods doesn't show that they're right.", "quantities": [{"quantity": "the reaction's enthalpy at 298 K, in kJ/mol", "methods_and_checks": ["Single points, in Gaussian bases, on PBE0-D3(BJ) structures, with shared vibrational and spin–orbit terms. CCSD(T) is in a triple-zeta basis, with MP2's correction to quadruple zeta. A member may never have been made. The check that follows covers only the members that are marked as within it. On 30 measured exchange enthalpies (nearly all the mean, per ligand, of replacing all of a centre's halides, methyls or hydrides with HF or water), ωB97M-V is off by a mean of 5 kJ/mol (11%), and passes the marks that were set beforehand."], "members": [{"member": "B(OEt)3", "ωB97M-V": -11.1, "PBE0-D3(BJ)": -11.6, "r²SCAN-D4": -14.6, "ωB97M(2)": -9.7, "CCSD(T)": -7.9}, {"member": "Al(OEt)3", "ωB97M-V": -45.0, "PBE0-D3(BJ)": -43.8, "r²SCAN-D4": -47.1, "ωB97M(2)": -45.5, "CCSD(T)": -45.6}, {"member": "Ga(OEt)3", "ωB97M-V": -24.5, "PBE0-D3(BJ)": -23.8, "r²SCAN-D4": -26.5, "ωB97M(2)": -22.3, "CCSD(T)": -16.8}, {"member": "In(OEt)3", "ωB97M-V": -31.1, "PBE0-D3(BJ)": -29.5, "r²SCAN-D4": -32.8, "ωB97M(2)": -27.6, "CCSD(T)": -21.4}, {"member": "As(OEt)3", "ωB97M-V": -31.1, "PBE0-D3(BJ)": -28.0, "r²SCAN-D4": -31.4, "ωB97M(2)": -26.5, "CCSD(T)": -19.8}, {"member": "Sb(OEt)3", "ωB97M-V": -39.1, "PBE0-D3(BJ)": -37.1, "r²SCAN-D4": -40.3, "ωB97M(2)": -35.5, "CCSD(T)": -28.7}], "agreement": {"margin": 4.0, "all methods": {"on_each_member's_sign": {"agree": 6, "disagree": 0}, "on_each_pair's_order": {"agree": 13, "disagree": 0, "too_close_to_tell": 2}}, "PBE0-D3(BJ) against ωB97M-V": {"on_each_member's_sign": {"agree": 6, "disagree": 0}, "on_each_pair's_order": {"agree": 14, "disagree": 0, "too_close_to_tell": 1}, "mean_difference": 1.35, "mean_absolute_difference_as_percent_of_the_mean_size": 5.0, "mean_absolute_difference_in_changes_between_members_as_percent_of_their_mean_size": 10.5}, "r²SCAN-D4 against ωB97M-V": {"on_each_member's_sign": {"agree": 6, "disagree": 0}, "on_each_pair's_order": {"agree": 14, "disagree": 0, "too_close_to_tell": 1}, "mean_difference": -1.8, "mean_absolute_difference_as_percent_of_the_mean_size": 5.9, "mean_absolute_difference_in_changes_between_members_as_percent_of_their_mean_size": 8.9}, "ωB97M(2) against ωB97M-V": {"on_each_member's_sign": {"agree": 6, "disagree": 0}, "on_each_pair's_order": {"agree": 14, "disagree": 0, "too_close_to_tell": 1}, "mean_difference": 2.47, "mean_absolute_difference_as_percent_of_the_mean_size": 8.7, "mean_absolute_difference_in_changes_between_members_as_percent_of_their_mean_size": 15.7}, "CCSD(T) against ωB97M-V": {"on_each_member's_sign": {"agree": 6, "disagree": 0}, "on_each_pair's_order": {"agree": 13, "disagree": 0, "too_close_to_tell": 2}, "mean_difference": 6.95, "mean_absolute_difference_as_percent_of_the_mean_size": 23.6, "mean_absolute_difference_in_changes_between_members_as_percent_of_their_mean_size": 39.0}}}, {"quantity": "the saddle point's enthalpy over the separate reactants at 298 K, in kJ/mol", "methods_and_checks": ["Single points, in Gaussian bases, on PBE0-D3(BJ) structures, with shared vibrational and spin–orbit terms. CCSD(T) is in a triple-zeta basis, with MP2's correction to quadruple zeta. A member may never have been made. The check that follows covers only the members that are marked as within it. A check on 9 measured activation energies (of β-hydride elimination from alkyls of B, Al and Ga, and of the decay of SiH4, Si2H6 and GeH4) missed its marks, as only 5 gave a saddle in PBE0. With ωB97M-V added for such saddles, 9 of the same cases give one, and ωB97M-V is off by a mean of 10 kJ/mol (6.3%), and most on Si2H6, whose saddle lies under its products. Its changes between like molecules are 83% off, and too few are clear for a verdict. Any complex of the two reactants isn't calculated here. Where a Lewis acid meets a base such as NH3 or H2O, the barrier from their complex can be higher by 100 kJ/mol or more."], "members": [{"member": "B(OEt)3", "ωB97M-V": 64.6, "PBE0-D3(BJ)": 64.9, "r²SCAN-D4": 55.2, "ωB97M(2)": 70.7, "CCSD(T)": 74.6}, {"member": "As(OEt)3", "ωB97M-V": 42.5, "PBE0-D3(BJ)": 40.7, "r²SCAN-D4": 30.9, "ωB97M(2)": 50.0, "CCSD(T)": 57.6}, {"member": "Sb(OEt)3", "note": "The saddle lies below the separate reactants, which first bind to each other.", "ωB97M-V": -16.6, "PBE0-D3(BJ)": -19.6, "r²SCAN-D4": -29.9, "ωB97M(2)": -11.8, "CCSD(T)": -7.1}], "agreement": {"margin": 4.0, "all methods": {"on_each_member's_sign": {"agree": 3, "disagree": 0}, "on_each_pair's_order": {"agree": 3, "disagree": 0}}, "PBE0-D3(BJ) against ωB97M-V": {"on_each_member's_sign": {"agree": 3, "disagree": 0}, "on_each_pair's_order": {"agree": 3, "disagree": 0}, "mean_difference": -1.5, "mean_absolute_difference_as_percent_of_the_mean_size": 4.1, "mean_absolute_difference_in_changes_between_members_as_percent_of_their_mean_size": 4.1}, "r²SCAN-D4 against ωB97M-V": {"on_each_member's_sign": {"agree": 3, "disagree": 0}, "on_each_pair's_order": {"agree": 3, "disagree": 0}, "mean_difference": -11.4, "mean_absolute_difference_as_percent_of_the_mean_size": 27.7, "mean_absolute_difference_in_changes_between_members_as_percent_of_their_mean_size": 4.8}, "ωB97M(2) against ωB97M-V": {"on_each_member's_sign": {"agree": 3, "disagree": 0}, "on_each_pair's_order": {"agree": 3, "disagree": 0}, "mean_difference": 6.13, "mean_absolute_difference_as_percent_of_the_mean_size": 14.9, "mean_absolute_difference_in_changes_between_members_as_percent_of_their_mean_size": 3.3}, "CCSD(T) against ωB97M-V": {"on_each_member's_sign": {"agree": 3, "disagree": 0}, "on_each_pair's_order": {"agree": 3, "disagree": 0}, "mean_difference": 11.5, "mean_absolute_difference_as_percent_of_the_mean_size": 28.0, "mean_absolute_difference_in_changes_between_members_as_percent_of_their_mean_size": 6.9}}}]}